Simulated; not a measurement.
{"formula": "UIr", "space_group": "Cmcm", "property": "relaxed structure and formation energy", "method": {"name": "r²SCAN", "program": "dft", "known_error": "On compounds of Pa to Cm in our tests, with or without rVV10, it missed over 50 measured formation enthalpies by 0.07 to 0.08 eV per atom and 147 volumes by 2.2% on average."}, "notes": ["A learned potential took the relaxation's first steps, and DFT finished it. No distortion of lower symmetry was looked for, except any that an order of spins or orbitals brings, so the crystal may be unstable against one.", "The values with spin–orbit coupling rest on a further run, with no atom moved and the spins started along c. All the others leave it out. With Pa to Cm we haven't tested the coupling's effect on the formation energy against measurement, and it can differ much between functionals and between programs.", "The hull is built from a list of measured and predicted phases of these elements, in the same method. Most of those were relaxed by a learned potential and then loosely by DFT, which in a few left the potential's cell as it was.", "In our tests the cohesive energies of 22 transition metals missed by 0.4 eV per atom on average, and a compound carries its elements' errors in proportion.", "In our tests the cohesive energies of Th to Cm missed by up to 1 eV per atom.", "The states at the Fermi level are averaged over about 0.1 eV.", "The formation energy is relative to α-U and fcc Ir.", "A partly filled 5f shell has several states in r²SCAN, and a calculation can end in one that is up to 0.1 eV per atom above the lowest, with another gap and another ranking of the magnetic orders. In our tests, r²SCAN's volumes for metals with moments on uranium ran from 4% too small to 7% too large.", "The moments on uranium are the spins alone, without the orbital moment, which opposes the spin and is usually as large or larger. The real moments on uranium, and their order, may be quite different, and in many such metals they vanish.", "Uranium has no stable isotope, so this crystal is radioactive.", "DFT can miss strong correlation in the 5f bands of uranium, so the real states at the Fermi level may be quite different.", "r²SCAN can give a metal moments that are too large, or that the real one lacks, and can choose the wrong order."], "caution": "Some of these results are doubtful; see the notes after them.", "structure": {"cell": {"a": 3.835, "b": 10.896, "c": 4.059}, "sites": [["U", "4c", 0, 0.1355, 0.25], ["Ir", "4c", 0, 0.4022, 0.25]], "relaxed_in": "r²SCAN", "before_relaxation": {"source": "a calculated one from the Materials Project", "space_group": "P2_1", "cell": {"a": 5.598, "b": 10.63, "c": 5.614, "beta": 98.39}, "sites": [["U", "2a", 0.0995, 0, 0.1432], ["U", "2a", 0.1535, 0.7699, 0.6128], ["U", "2a", 0.3433, 0.5029, 0.3956], ["U", "2a", 0.3973, 0.2738, 0.8687], ["Ir", "2a", 0.1017, 0.7364, 0.1072], ["Ir", "2a", 0.1603, 0.033, 0.6508], ["Ir", "2a", 0.3467, 0.2378, 0.3614], ["Ir", "2a", 0.4052, 0.5357, 0.9013]]}}, "values": {"formation_energy_eV_per_atom": -0.68, "energy_above_hull_meV_per_atom": 0, "cohesive_energy_eV_per_atom": 6.97, "band_gap_eV": 0.0, "states_at_fermi_level_per_eV_per_atom": 1.46, "unenhanced_sommerfeld_coefficient_mJ_per_K2_per_mol_of_atoms": 3.45, "density_g_per_cm3": 16.85, "volume_Å3_per_atom": 21.2, "magnetic_order": "antiferromagnetic", "kind_of_order_is_decided_in_this_method": false, "net_moment_μB_per_formula_unit": 0.0, "formation_energy_with_spin_orbit_eV_per_atom": -0.724, "band_gap_with_spin_orbit_eV": 0.0, "states_at_fermi_level_with_spin_orbit_per_eV_per_atom": 1.55, "dimensions_of_bonding": 3, "is_polar": false, "nearest_neighbours_Å": {"U–Ir": 2.82}, "neighbours": {"U": "7 Ir (4 at 2.82, 1 at 2.91 and 2 at 3.18 Å) and 8 U (2 at 3.58, 4 at 3.75 and 2 at 3.84 Å)", "Ir": "7 U (4 at 2.82, 1 at 2.91 and 2 at 3.18 Å) and 2 Ir at 2.94 Å"}, "lowest_mixture_of_other_formulas": [{"formula": "U5Ir4", "space_group": "Pnma", "share_of_atoms": 0.75, "formation_energy_eV_per_atom": -0.551, "structure_is_by_analogy": true}, {"formula": "UIr2", "space_group": "Fd-3m", "share_of_atoms": 0.25, "formation_energy_eV_per_atom": -0.676}], "energy_above_that_mixture_meV_per_atom": -98}, "measured": ["Measured on UIr (monoclinic PdBi type, P21): Sommerfeld coefficient 24.5 mJ/(K²·mol of atoms).", "Measured on UIr (P21/c): band gap 0 eV (a metal, no gap).", "Measured on UIr (P21): saturation moment per atom 0.25 μB (ordered moment).", "Measured on UIr (monoclinic, FM1, P21): saturation moment per atom 0.25 μB (ordered moment per U atom).", "Measured on UIr (P21): volume 20.57 Å³/atom (diffraction)."], "notes_on_the_results": {"notes": ["The crystal's relaxation began in space group P2_1 with 16 atoms in the primitive cell, and ended within 0.03 Å of the higher symmetry of space group Cmcm.", "Learned potentials relaxed some other structures of this formula and put them higher, and DFT didn't calculate them. The nearest are in space groups Fd-3m, I2_13 and P-1, and are estimated to lie about 60, 85 and 595 meV per atom higher.", "The relaxed crystal is itself among the listed phases, one built by analogy with a form of ThIr.", "The magnetic order is undecided, since the lowest states are too close to rank with confidence."]}, "run_times": {"relaxation_and_ground_state": ["r²SCAN single point, with its SCF unconverged (16 atoms, 32 k-points, spin-polarised): 8.2 min on 4 vCPUs (Intel Xeon 6975P-C).", "r²SCAN single point, 3 runs (spin-polarised): from 32 s (32 atoms, 72 k-points, light settings) to 76 s (16 atoms, 32 k-points) on one H100 GPU, summing to 3.0 min.", "r²SCAN single point, 9 runs: from 1.7 min (16 atoms, 144 k-points, light settings) to 38 min (16 atoms, 144 k-points, spin-polarised, light settings) on 4 vCPUs, summing to 96 min.", "r²SCAN single point, 15 runs (spin-polarised, light settings): from 98 s to 11 min (both of those: 16 atoms, 144 k-points) on 16 vCPUs (AMD EPYC), summing to 59 min.", "r²SCAN relaxation, with its SCF unconverged, 3 runs (spin-polarised): from 5.2 min (16 atoms, 112 k-points) to 49 min (32 atoms, 60 k-points, 2 steps) on 16 vCPUs (AMD EPYC), summing to 78 min.", "r²SCAN relaxation, 2 runs (16 atoms, 112 k-points, spin-polarised): 54 min (13 steps) and 3.3 h (19 steps) on 32 vCPUs (AMD EPYC).", "r²SCAN relaxation, 7 runs (spin-polarised): from 8.6 min (16 atoms, 288 k-points, 6 steps) to 68 min (32 atoms, 60 k-points, 13 steps) on 16 vCPUs, summing to 3.3 h.", "r²SCAN relaxation (32 atoms, 60 k-points, spin-polarised, 15 steps): 38 min on one H100 GPU.", "r²SCAN single point with band energies (8 atoms, 528 k-points, bands at 387 k-points, spin-polarised): 21 s on one H100 GPU.", "r²SCAN single point with density of states (8 atoms, 112 k-points, 896-point k-mesh for the density of states, spin-polarised): 1.8 min on 4 vCPUs (Intel Xeon 6975P-C).", "r²SCAN+SOC single point with density of states (8 atoms, 112 k-points, 896-point k-mesh for the density of states): 4.6 min on 16 vCPUs (AMD EPYC).", "Together these used 233 vCPU-hours and 41 min of an H100."]}}